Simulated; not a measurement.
{"formula": "Fe(SeO4)F", "space_group": "C2/c", "property": "relaxed structure and formation energy", "method": {"name": "r²SCAN+U (U = 2.5 eV on Fe)", "program": "dft", "known_error": "On oxides and halides with a U in our tests, it missed measured formation enthalpies by 0.03 eV per atom and volumes by 1% on average. Its competing phases and elements may have used any of our builds. Put on one zero, their energies agreed within 0.13 meV per atom in nine of ten, but about one magnetic run in fifty ended in another state."}, "notes": ["A learned potential took the relaxation's first steps, and DFT finished it. No distortion of lower symmetry was looked for, except any that an order of spins or orbitals brings, so the crystal may be unstable against one.", "The hull is built from a list of measured and predicted phases of these elements, in the same method. Most of those were relaxed by a learned potential and then loosely by DFT, which in a few left the potential's cell as it was.", "The energies of the metals with a U, and of O₂, F₂ and Cl₂, each have a shift that is fitted to measured formation enthalpies.", "In our tests on fluorides of Cr and Co, the method favoured the metal's higher valence by about 0.2 eV per metal atom, which bears on the energy above the hull.", "A label such as O1 counts that element's sites, in the structure's order.", "The formation energy is relative to Fe's fitted energy, trigonal Se, O₂'s fitted energy and F₂'s fitted energy.", "Our list of phases has no other structure of this formula, so none was compared.", "Its gap is called direct or indirect in the zone of the magnetic cell, which is twice as large as the crystal's primitive cell and folds its bands.", "In our tests on oxides, the gap in r²SCAN with a U missed measured ones by 0.5 eV on average, and was about as often too wide as too narrow.", "r²SCAN+U can choose the wrong magnetic order, or give one to a crystal that really has none."], "structure": {"cell": {"a": 7.587, "b": 7.308, "c": 7.513, "beta": 120.13}, "sites": [["Fe", "4a", 0, 0, 0], ["Se", "4e", 0, 0.3881, 0.25], ["O", "8f", 0.0185, 0.2639, 0.4416], ["O", "8f", 0.1975, 0.4757, 0.8385], ["F", "4e", 0, 0.9303, 0.25]], "relaxed_in": "r²SCAN+U (U = 2.5 eV on Fe)", "before_relaxation": {"source": "a calculated one, made by putting other elements into a structure from the Materials Project or the Crystallography Open Database and relaxing it with the learned potential PET-OMat", "space_group": "C2/c", "cell": {"a": 7.664, "b": 7.47, "c": 7.636, "beta": 119.79}, "sites": [["Fe", "4a", 0, 0, 0], ["Se", "4e", 0, 0.383, 0.25], ["O", "8f", 0.0127, 0.2606, 0.4403], ["O", "8f", 0.1975, 0.4801, 0.8417], ["F", "4e", 0, 0.9303, 0.25]]}}, "values": {"formation_energy_eV_per_atom": -1.34, "energy_above_hull_meV_per_atom": 0, "band_gap_eV": 2.81, "gap_is_direct": true, "least_direct_gap_eV": 2.81, "density_g_per_cm3": 4.01, "volume_Å3_per_atom": 12.87, "magnetic_order": "antiferromagnetic", "kind_of_order_is_decided_in_this_method": true, "net_moment_μB_per_formula_unit": 0.0, "dimensions_of_bonding": 3, "is_polar": false, "nearest_neighbours_Å": {"Se–O": 1.64, "Fe–F": 1.95}, "neighbours": {"Fe": "2 F at 1.95 Å and 4 O (2 at 1.99 and 2 at 2.00 Å) [FeF₂O₄ octahedron]", "Se": "4 O (2 at 1.64 and 2 at 1.65 Å) [SeO₄ tetrahedron, angles 105 to 113°]", "O1": "1 Se at 1.65 Å and 1 Fe at 2.00 Å (Se–O–Fe 138°)", "O2": "1 Se at 1.64 Å and 1 Fe at 1.99 Å (Se–O–Fe 137°)", "F": "2 Fe at 1.95 Å (150° apart)"}, "shortest_distances_of_other_pairs_Å": {"Fe–Fe": 3.76}, "lowest_mixture_of_other_formulas": [{"formula": "Fe2(SeO4)3", "space_group": "P2_1/c", "share_of_atoms": 0.809, "formation_energy_eV_per_atom": -1.024, "structure_is_from": "the Materials Project"}, {"formula": "FeF3", "space_group": "R-3c", "share_of_atoms": 0.191, "formation_energy_eV_per_atom": -2.638, "structure_is_from": "the Materials Project"}], "energy_above_that_mixture_meV_per_atom": -9}, "notes_on_the_results": {"notes": ["Through its 4 O and 2 F, Fe shares corners with 2 Fe (Fe–F–Fe 150°) and 4 Se. Through its 4 O, Se shares corners with 4 Fe.", "Occupations of the d shells' natural orbitals, out of 1 for each spin, with U = 2.5 eV on Fe: Fe, majority 0.99 × 5 and minority 0.23, 0.20, 0.09 × 2, 0.07."]}, "run_times": {"relaxation_and_ground_state": ["r²SCAN+U single point, 9 runs (14 atoms): from 10 s (63 k-points, light settings) to 16 s (45 k-points, spin-polarised) on 4 vCPUs (AMD EPYC), summing to 1.9 min.", "r²SCAN+U single point, 11 runs (spin-polarised): from 7 s (14 atoms, 63 k-points, light settings) to 18 s (28 atoms, 5×5×5 k-mesh) on 16 vCPUs (AMD EPYC), summing to 1.9 min.", "r²SCAN+U relaxation, 2 runs (spin-polarised): 12 s (14 atoms, 45 k-points, 7 steps) and 15 s (28 atoms, 36 k-points, 6 steps) on 16 vCPUs (AMD EPYC).", "r²SCAN+U single point with band energies, 3 runs (28 atoms, 5×5×5 k-mesh, spin-polarised): from 21 s (bands at 11 k-points) to 41 s (bands at 75 k-points) on 16 vCPUs (AMD EPYC), summing to 85 s.", "Together these used 69 vCPU-minutes."]}}